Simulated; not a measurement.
{"formula": "Pd8B2Sb", "space_group": "C2/m", "property": "relaxed structure and formation energy", "method": {"name": "r²SCAN", "program": "dft", "known_error": "On alloys and other crystals with few anions or none in our tests, it missed measured formation enthalpies by 0.05 eV per atom and volumes by 1.5% on average. Its competing phases and elements may have used any of our builds. Put on one zero, their energies agreed within 0.13 meV per atom in nine of ten, but about one magnetic run in fifty ended in another state."}, "notes": ["A learned potential took the relaxation's first steps, and DFT finished it. No distortion of lower symmetry was looked for, except any that an order of spins or orbitals brings, so the crystal may be unstable against one.", "The values with spin–orbit coupling rest on a further run, with no atom moved. All the others leave it out.", "The hull is built from a list of measured and predicted phases of these elements, in the same method. Most of those were relaxed by a learned potential and then loosely by DFT, which in a few left the potential's cell as it was.", "In our tests the cohesive energies of 22 transition metals missed by 0.4 eV per atom on average, and a compound carries its elements' errors in proportion.", "The states at the Fermi level are averaged over about 0.1 eV.", "A label such as Pd1 counts that element's sites, in the structure's order.", "Our list of phases has no other structure of this formula, so none was compared."], "values": {"formation_energy_eV_per_atom": -0.238, "energy_above_hull_meV_per_atom": 91, "cohesive_energy_eV_per_atom": 4.58, "band_gap_eV": 0.0, "states_at_fermi_level_per_eV_per_atom": 0.36, "unenhanced_sommerfeld_coefficient_mJ_per_K2_per_mol_of_atoms": 0.84, "density_g_per_cm3": 10.73, "volume_Å3_per_atom": 14.0, "magnetic_order": "none", "formation_energy_with_spin_orbit_eV_per_atom": -0.234, "band_gap_with_spin_orbit_eV": 0.0, "states_at_fermi_level_with_spin_orbit_per_eV_per_atom": 0.36, "dimensions_of_bonding": 3, "is_polar": false, "nearest_neighbours_Å": {"Pd–B": 2.25, "Pd–Sb": 2.66}, "neighbours": {"Pd1": "2 B at 2.25 Å (143° apart), 1 Sb at 2.66 Å and 8 Pd at 2.70 to 2.88 Å", "Pd2": "2 B at 2.25 Å (108° apart), 8 Pd at 2.64 to 3.02 Å and 1 Sb at 2.70 Å", "Pd3": "2 B at 2.32 and 2.40 Å (111° apart), 8 Pd at 2.67 to 3.02 Å and 2 Sb at 2.85 and 2.94 Å", "B": "8 Pd (4 at 2.25, 2 at 2.32 and 2 at 2.40 Å) [BPd₈ square antiprism]", "Sb": "12 Pd at 2.66 to 2.94 Å [cuboctahedron]"}, "lowest_mixture_of_other_formulas": [{"formula": "Pd3B", "space_group": "Pnma", "share_of_atoms": 0.485, "formation_energy_eV_per_atom": -0.266, "structure_is_from": "the Materials Project"}, {"formula": "Pd8Sb3", "space_group": "R-3c", "share_of_atoms": 0.333, "formation_energy_eV_per_atom": -0.45, "structure_is_from": "the Materials Project"}, {"formula": "Pd2B", "space_group": "Pnnm", "share_of_atoms": 0.182, "formation_energy_eV_per_atom": -0.277, "structure_is_from": "the Materials Project"}], "energy_above_that_mixture_meV_per_atom": 91}, "structure": {"cell": {"a": 7.133, "b": 10.376, "c": 4.271, "beta": 103.09}, "sites": [["Pd", "4g", 0, 0.2564, 0], ["Pd", "4i", 0.3874, 0, 0.2066], ["Pd", "8j", 0.1973, 0.1348, 0.5892], ["B", "4h", 0, 0.3244, 0.5], ["Sb", "2a", 0, 0, 0]], "relaxed_in": "r²SCAN", "before_relaxation": {"source": "a calculated one from the Alexandria database", "space_group": "C2/m", "cell": {"a": 7.179, "b": 10.445, "c": 4.327, "beta": 103.06}, "sites": [["Pd", "4g", 0, 0.256, 0], ["Pd", "4i", 0.3883, 0, 0.2069], ["Pd", "8j", 0.1981, 0.1346, 0.5899], ["B", "4h", 0, 0.3231, 0.5], ["Sb", "2a", 0, 0, 0]]}}, "notes_on_the_results": {"notes": ["The formation energy is relative to fcc Pd (ferromagnetic in r²SCAN, unlike the real metal; the moments lower that metal by about 10 meV per Pd atom), α-rhombohedral B and rhombohedral Sb.", "No lower state came from starting with parallel spins."]}, "run_times": {"relaxation_and_ground_state": ["The learned potential PET-MAD, first guess at the structure, which DFT may not use (11 atoms): 12 s on 4 vCPUs (AMD EPYC).", "r²SCAN single point, 2 runs (11 atoms): 14 s (224 k-points, light settings) and 15 s (72 k-points, spin-polarised) on 4 vCPUs (Intel Xeon).", "r²SCAN single point, 3 runs (11 atoms): from 6 s (224 k-points, spin-polarised, light settings) to 23 s (588 k-points) on 16 vCPUs, summing to 39 s.", "r²SCAN relaxation (11 atoms, 288 k-points, 5 steps): 8 s on 16 vCPUs (AMD EPYC).", "r²SCAN single point with band energies (11 atoms, 324 k-points, bands at 438 k-points): 9 s on 16 vCPUs (AMD EPYC).", "r²SCAN single point with density of states (11 atoms, 128 k-points, 1,024-point k-mesh for the density of states): 7 s on 16 vCPUs (AMD EPYC).", "r²SCAN+SOC single point with density of states (11 atoms, 128 k-points, 1,024-point k-mesh for the density of states): 67 s on 16 vCPUs (Intel Xeon).", "Together these used 37 vCPU-minutes."]}}